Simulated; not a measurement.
{"material": "ZrO2 with Er on 6.25% of the cation sites and compensating vacancies on 1.56% of the O sites, as a (001) film at +2% biaxial strain", "series": ["ZrO2 with 2 X on cation sites and 1 anion vacancy, in a cell of 32 formula units, as a (001) film at +2% strain: the element X changes", "Fluorite oxides with 2 Er on cation sites and 1 anion vacancy, in a cell of 32 formula units, as a (001) film at +2% strain: the host changes", "ZrO2 with 2 Er on cation sites and 1 anion vacancy, in a cell of 32 formula units, as a (001) film: the strain changes"], "method": "Plane-wave PAW DFT in our DFT code, with static nuclei, in a neutral periodic cell of 32 formula units, Zr30Er2O63. Structures were searched with the learned potential PET-MAD, which also proposed the steps, and relaxed on r²SCAN+rVV10's forces at the k-point (¼, ¼, ¼). Values in r²SCAN, PBEsol and LDA are each relaxed again in that functional, on its own lattice, and HSE06's are single points on the r²SCAN+rVV10 structures. Energies, gaps and charges are taken on four k-points that include Γ, after a search for lower electronic states, which also tries spin in the main method, and in the others if the gap is narrow. A gap is between the last filled and the first empty level there, a defect's included. The smooth cutoff is centred at 570 eV, or 510 eV in HSE06. The film is a bulk cell with no surfaces, whose plane is held at this strain from the same composition's stress-free polar phase (positive is tensile). It can stretch and shear out of that plane. The polar phase's long axis is a, its polar and spacer layers alternate along b, and its polar axis is c. Space groups are those of the pure oxides. Each phase was tested for a plateau by relaxing its atoms further, towards 0.001 eV/Å, and then its cell if they moved, and any fall of over 0.5 meV per formula unit was kept. The cations are in one fixed quasi-random arrangement. The 4f shell of Er is held in the core. Coordinations are Hoppe's effective ones, with their weighted bond lengths. PET-MAD tried each compensating vacancy or guest anion on each site in turn, separately in each stress-free phase. The search for the tetragonal phase leans against forms in which Hf and Zr lose their eighth bond, and of two searches for a sevenfold phase, one that keeps it whole is preferred to one that half collapses. Each rival phase is clamped to the same plane, in the lowest of the orientations that fit it best. The polar phase has the film's named orientation, and is listed again in its own lowest one, which is the fair match for its rivals. Lattices are in the first one's axes. The orientations that are tried follow the pure phase's shape and symmetry, so with dopants or vacancies an untried one can lie lower. The other methods keep the main one's orientations, which needn't be their lowest, as the functionals differ in how far they favour a denser one. A phase that wasn't found may last in an orientation that fits less well. Two cells' levels are lined up by the mean electrostatic potential at their O atoms. There is no vibrational, surface or interface energy.", "known_errors": ["The checks against measurements give mean differences, for r²SCAN+rVV10 unless another method is named. Our marks were set beforehand. A value's is in brackets, and changes between compositions or stresses have to be within 50% of their size, with 80% going the right way.", "The polar phase's lattice constants, against measured ones of HfO2 with Ce, Y or Zr and of ZrO2: 0.6% off on 16 values (mark 1%). This met our marks.", "The HSE06 gap, against a film of Hf0.5Zr0.5O2: 6% too high on 1 value (mark 10%). This met our marks.", "The tetragonal phase's energy over the monoclinic's at 0 K, against the heats of that change in hot HfO2 and ZrO2: 28% too high on 2 values (mark 30%); the change is 98% off. This missed our marks.", "Whether the dopants with which one lab found a high remanent polarisation (Y, La, Sr, Ba, Nd, Sm and Er) favour polar over monoclinic HfO2, at 6.25%, more than those with a low one (Al, Ga, In, Mg, Co and Ni): 42 of 42 pairs go the right way. This met our marks. The order within either group wasn't tested.", "Which way HfO2's phases move with more Y, Sr, Ba, Mg or Ce, against experiment: 5 of 6 go the right way. This met our marks. The wrong one is Mg's.", "Other dopants weren't checked, nor the effects of vacancies or strain.", "VASP's r²SCAN+rVV10 differs by 6% on 23 energies (of 36 meV per formula unit on average).", "In undoped crystals, on 33 energies (of 47 meV per formula unit on average), the differences from the RPA are 6% for r²SCAN+rVV10, 33% for r²SCAN, 13% for PBEsol, 35% for LDA and 50% for HSE06.", "A doped cell's stress-free phases are searched twice, the second time harder. So a lower form may remain.", "Another quasi-random arrangement of the dopants changed 84 energies between phases by 24% on average, and 28 meV per formula unit at most."], "doubts": ["Some of these results are doubtful; see the notes after them."], "energy_over_the_polar_phase_meV_per_formula_unit": {"monoclinic (P2₁/c)": {"r²SCAN+rVV10": -58.1, "r²SCAN": -74.5, "PBEsol": -75.3, "LDA": -63.2, "HSE06": -92.0, "methods_agree_on_the_sign": "yes"}, "antipolar orthorhombic (Pbca)": {"r²SCAN+rVV10": -18.6, "r²SCAN": -12.3, "PBEsol": -16.2, "LDA": -20.3, "HSE06": -8.8, "methods_agree_on_the_sign": "yes"}, "tetragonal (P4₂/nmc)": {"r²SCAN+rVV10": 10.4, "r²SCAN": 2.1, "PBEsol": 5.4, "LDA": 13.8, "HSE06": -5.5, "methods_agree_on_the_sign": "no"}, "best-oriented polar": {"r²SCAN+rVV10": -13.9, "r²SCAN": -13.8, "PBEsol": -12.9, "LDA": -12.7, "HSE06": -14.7, "methods_agree_on_the_sign": "yes"}}, "lowest_of_these": {"r²SCAN+rVV10": "monoclinic", "r²SCAN": "monoclinic", "PBEsol": "monoclinic", "LDA": "monoclinic", "HSE06": "monoclinic"}, "changes": {"from": "ZrO2 with Er on 6.25% of the cation sites and compensating vacancies on 1.56% of the O sites, as a (001) film at 0% biaxial strain", "the monoclinic (P2₁/c) phase's energy over that of the polar phase in the film's named orientation, in meV per formula unit": {"r²SCAN+rVV10": -38.3, "r²SCAN": -40.5, "PBEsol": -38.4, "LDA": -39.3, "HSE06": -47.4, "methods_agree_on_the_sign": "yes"}, "the antipolar orthorhombic (Pbca) phase's energy over that of the polar phase in the film's named orientation, in meV per formula unit": {"r²SCAN+rVV10": -10.9, "r²SCAN": -8.6, "PBEsol": -10.7, "LDA": -12.5, "HSE06": -7.6, "methods_agree_on_the_sign": "yes"}, "the tetragonal (P4₂/nmc) phase's energy over that of the polar phase in the film's named orientation, in meV per formula unit": {"r²SCAN+rVV10": 1.9, "r²SCAN": -11.0, "PBEsol": -4.9, "LDA": 17.4, "HSE06": -20.7, "methods_agree_on_the_sign": "no"}, "the best-oriented polar phase's energy over that of the polar phase in the film's named orientation, in meV per formula unit": {"r²SCAN+rVV10": -13.9, "r²SCAN": -13.8, "PBEsol": -12.9, "LDA": -12.7, "HSE06": -14.7, "methods_agree_on_the_sign": "yes"}, "the polar phase's gap, in eV": {"r²SCAN+rVV10": -0.01, "r²SCAN": 0.0, "PBEsol": 0.0, "LDA": -0.02, "HSE06": -0.01, "methods_agree_on_the_sign": "too close to tell"}, "the polar phase's last filled and first empty levels, in eV": {"HSE06": [-0.03, -0.05]}}, "phases": {"polar orthorhombic (Pca2₁)": {"search": "PET-MAD relaxed 17 starts, of which 17 kept this phase, and r²SCAN+rVV10 refined 1.", "r²SCAN+rVV10": {"a_b_c_A": [5.385, 5.177, 5.05], "angles_deg": [89.7, 90.0, 90.0], "volume_per_cation_site_A3": 35.19, "by_element": {"Er": {"coordination": 6.3, "bond_A": 2.268, "bader_charge_e": 2.21}, "Zr": {"coordination": 6.5, "bond_A": 2.154, "bader_charge_e": 2.69}, "O": {"coordination": 3.3, "bond_A": 2.158, "bader_charge_e": -1.35}}, "mean_anion_shifts_from_fluorite_A": {"tetragonal_along_a": 0.37, "polar_along_c": 0.248, "antipolar_along_c": 0.249}, "mean_stress_in_the_plane_GPa": 7.7, "rms_shift_from_the_pure_phase_A": 0.11}, "r²SCAN": {"a_b_c_A": [5.4, 5.188, 5.067], "angles_deg": [89.7, 90.0, 90.0]}, "PBEsol": {"a_b_c_A": [5.37, 5.166, 5.036], "angles_deg": [89.7, 90.0, 90.0]}, "LDA": {"a_b_c_A": [5.324, 5.131, 4.99], "angles_deg": [89.7, 90.0, 90.0]}, "gap_eV": {"r²SCAN+rVV10": 3.71, "r²SCAN": 3.8, "PBEsol": 3.33, "LDA": 3.29, "HSE06": 4.82}, "lowest_sites_found": [{"what": "anion vacancy", "bonded_sites": ["Er", "Zr", "Zr"], "nearest_dopant_A": 2.1}]}, "monoclinic (P2₁/c)": {"search": "PET-MAD relaxed 20 starts, of which 20 kept this phase, and r²SCAN+rVV10 refined 2.", "r²SCAN+rVV10": {"a_b_c_A": [5.385, 5.177, 5.179], "angles_deg": [90.2, 99.4, 90.0], "volume_per_cation_site_A3": 35.6, "by_element": {"Er": {"coordination": 6.8, "bond_A": 2.263, "bader_charge_e": 2.21}, "Zr": {"coordination": 6.6, "bond_A": 2.137, "bader_charge_e": 2.68}, "O": {"coordination": 3.4, "bond_A": 2.144, "bader_charge_e": -1.35}}, "mean_stress_in_the_plane_GPa": 0.1}, "r²SCAN": {"a_b_c_A": [5.4, 5.188, 5.191], "angles_deg": [90.2, 99.5, 90.0]}, "PBEsol": {"a_b_c_A": [5.37, 5.166, 5.172], "angles_deg": [90.2, 99.8, 90.0]}, "LDA": {"a_b_c_A": [5.324, 5.131, 5.133], "angles_deg": [90.2, 99.8, 90.0]}, "gap_eV": {"r²SCAN+rVV10": 3.98, "r²SCAN": 4.05, "PBEsol": 3.57, "LDA": 3.49, "HSE06": 5.08}, "last_filled_and_first_empty_levels'_shifts_from_the_polar_phase_eV": {"HSE06": [0.07, 0.33]}, "lowest_sites_found": [{"what": "anion vacancy", "bonded_sites": ["Zr", "Zr", "Zr"], "nearest_dopant_A": 3.6}]}, "antipolar orthorhombic (Pbca)": {"search": "PET-MAD relaxed 18 starts, of which 18 kept this phase, and r²SCAN+rVV10 refined 1.", "r²SCAN+rVV10": {"a_b_c_A": [5.385, 5.177, 4.971], "angles_deg": [90.0, 90.3, 90.0], "volume_per_cation_site_A3": 34.64, "by_element": {"Er": {"coordination": 6.4, "bond_A": 2.264, "bader_charge_e": 2.2}, "Zr": {"coordination": 6.7, "bond_A": 2.159, "bader_charge_e": 2.69}, "O": {"coordination": 3.4, "bond_A": 2.162, "bader_charge_e": -1.35}}, "mean_stress_in_the_plane_GPa": 6.5}, "r²SCAN": {"a_b_c_A": [5.4, 5.188, 4.985], "angles_deg": [90.0, 90.3, 90.0]}, "PBEsol": {"a_b_c_A": [5.37, 5.166, 4.96], "angles_deg": [90.0, 90.3, 90.0]}, "LDA": {"a_b_c_A": [5.324, 5.131, 4.922], "angles_deg": [90.0, 90.3, 90.0]}, "gap_eV": {"r²SCAN+rVV10": 3.85, "r²SCAN": 3.94, "PBEsol": 3.45, "LDA": 3.39, "HSE06": 4.96}, "last_filled_and_first_empty_levels'_shifts_from_the_polar_phase_eV": {"HSE06": [-0.09, 0.05]}, "lowest_sites_found": [{"what": "anion vacancy", "bonded_sites": ["Er", "Zr", "Zr"], "nearest_dopant_A": 2.0}]}, "tetragonal (P4₂/nmc)": {"search": "PET-MAD relaxed 1 start, of which 0 kept this phase, and r²SCAN+rVV10 refined 1.", "r²SCAN+rVV10": {"a_b_c_A": [5.385, 5.177, 5.096], "angles_deg": [91.2, 86.4, 90.0], "volume_per_cation_site_A3": 35.43, "by_element": {"Er": {"coordination": 7.4, "bond_A": 2.329, "bader_charge_e": 2.24}, "Zr": {"coordination": 6.1, "bond_A": 2.132, "bader_charge_e": 2.68}, "O": {"coordination": 3.1, "bond_A": 2.141, "bader_charge_e": -1.35}}, "mean_stress_in_the_plane_GPa": 4.5, "rms_shift_from_the_pure_phase_A": 0.32, "share_of_Hf_and_Zr_with_eight_bonds_of_those_that_vacancies_allow": 0.15}, "r²SCAN": {"a_b_c_A": [5.4, 5.188, 5.117], "angles_deg": [91.2, 86.1, 90.0]}, "PBEsol": {"a_b_c_A": [5.37, 5.166, 5.092], "angles_deg": [91.3, 85.9, 90.0]}, "LDA": {"a_b_c_A": [5.324, 5.131, 5.038], "angles_deg": [91.1, 86.3, 90.0]}, "gap_eV": {"r²SCAN+rVV10": 4.47, "r²SCAN": 4.55, "PBEsol": 4.01, "LDA": 3.93, "HSE06": 5.59}, "last_filled_and_first_empty_levels'_shifts_from_the_polar_phase_eV": {"HSE06": [-0.07, 0.7]}, "lowest_sites_found": [{"what": "anion vacancy", "bonded_sites": ["Zr", "Zr", "Zr", "Zr"], "nearest_dopant_A": 4.2}]}, "best-oriented polar": {"search": "PET-MAD relaxed 18 starts, of which 18 kept this phase, and r²SCAN+rVV10 refined 2.", "r²SCAN+rVV10": {"a_b_c_A": [5.385, 5.177, 5.016], "angles_deg": [89.7, 90.2, 90.0], "volume_per_cation_site_A3": 34.96, "by_element": {"Er": {"coordination": 6.3, "bond_A": 2.264, "bader_charge_e": 2.21}, "Zr": {"coordination": 6.5, "bond_A": 2.15, "bader_charge_e": 2.69}, "O": {"coordination": 3.3, "bond_A": 2.155, "bader_charge_e": -1.35}}, "mean_stress_in_the_plane_GPa": 5.6}, "r²SCAN": {"a_b_c_A": [5.4, 5.188, 5.031], "angles_deg": [89.7, 90.2, 90.0]}, "PBEsol": {"a_b_c_A": [5.37, 5.166, 5.004], "angles_deg": [89.7, 90.2, 90.0]}, "LDA": {"a_b_c_A": [5.324, 5.131, 4.962], "angles_deg": [89.7, 90.2, 90.0]}, "gap_eV": {"r²SCAN+rVV10": 3.76, "r²SCAN": 3.84, "PBEsol": 3.38, "LDA": 3.34, "HSE06": 4.88}, "last_filled_and_first_empty_levels'_shifts_from_the_polar_phase_eV": {"HSE06": [-0.02, 0.04]}}, "non-polar orthorhombic (Pbcn)": {"not_found": "It wasn't found without stress, so it wasn't tried as a film."}}, "r²SCAN+rVV10_structure_of_the_polar_phase": {"cell_A": [[10.769, 0.0, 0.0], [0.0, 10.353, 0.0], [0.001, 0.047, 10.099]], "fractional_positions": {"Er": "0.0117 0.0050 0.0018; 0.2322 0.5175 0.2581", "Zr": "0.0139 0.0080 0.4987; 0.9836 0.2456 0.2504; 0.9827 0.2436 0.7507; 0.0144 0.5074 0.0006; 0.0147 0.5064 0.5030; 0.9851 0.7434 0.2486; 0.9845 0.7408 0.7507; 0.2336 0.0090 0.2533; 0.2332 0.0035 0.7450; 0.2584 0.2308 0.9805; 0.2635 0.2417 0.5004; 0.2359 0.5070 0.7511; 0.2645 0.7437 0.9994; 0.2654 0.7455 0.5033; 0.5149 0.0073 0.0023; 0.5160 0.0044 0.5032; 0.5020 0.2371 0.2580; 0.4870 0.2430 0.7505; 0.5133 0.5085 0.9964; 0.5116 0.5108 0.4957; 0.4852 0.7449 0.2490; 0.4858 0.7424 0.7508; 0.7407 0.0062 0.2500; 0.7356 0.0069 0.7524; 0.7643 0.2442 0.0008; 0.7659 0.2430 0.5015; 0.7341 0.5107 0.2496; 0.7337 0.5074 0.7477; 0.7665 0.7401 0.9961; 0.7661 0.7438 0.5003", "O": "0.1472 0.1478 0.1261; 0.1103 0.1425 0.3737; 0.1384 0.1386 0.6212; 0.1181 0.1458 0.8673; 0.0710 0.4029 0.1731; 0.1737 0.4026 0.4369; 0.0662 0.4082 0.6825; 0.1856 0.4076 0.9333; 0.1307 0.6531 0.1221; 0.1094 0.6442 0.3788; 0.1412 0.6392 0.6257; 0.1109 0.6353 0.8728; 0.0715 0.9095 0.1923; 0.1858 0.9124 0.4328; 0.0677 0.9050 0.6752; 0.1857 0.9018 0.9185; 0.3912 0.1413 0.1213; 0.3654 0.1131 0.3727; 0.3917 0.1124 0.6228; 0.3628 0.1016 0.8711; 0.4159 0.3572 0.3997; 0.3175 0.3414 0.6755; 0.4252 0.3451 0.9253; 0.3895 0.6111 0.1244; 0.3667 0.6222 0.3808; 0.3892 0.6079 0.6275; 0.3612 0.6112 0.8749; 0.3223 0.8525 0.1711; 0.4328 0.8488 0.4244; 0.3221 0.8436 0.6751; 0.4362 0.8424 0.9270; 0.6424 0.1399 0.1286; 0.6162 0.1384 0.3806; 0.6411 0.1408 0.6289; 0.6080 0.1408 0.8788; 0.5569 0.4046 0.1695; 0.6720 0.4003 0.4185; 0.5658 0.4040 0.6686; 0.6770 0.4048 0.9210; 0.6375 0.6403 0.1238; 0.6109 0.6408 0.3733; 0.6377 0.6392 0.6222; 0.6127 0.6408 0.8727; 0.5681 0.9118 0.1792; 0.6831 0.9057 0.4258; 0.5689 0.9061 0.6768; 0.6809 0.9085 0.9287; 0.8847 0.1177 0.1308; 0.8616 0.1094 0.3786; 0.8901 0.1101 0.6259; 0.8561 0.1148 0.8731; 0.8148 0.3494 0.1746; 0.9269 0.3460 0.4252; 0.8180 0.3456 0.6736; 0.9320 0.3422 0.9274; 0.8863 0.6091 0.1241; 0.8590 0.6094 0.3742; 0.8883 0.6104 0.6246; 0.8596 0.6017 0.8737; 0.8209 0.8457 0.1715; 0.9315 0.8435 0.4269; 0.8169 0.8436 0.6759; 0.9273 0.8309 0.9216"}}, "notes_on_the_results": {"doubts": ["The cell that is listed as tetragonal is so only on average. It has distorted with the cell's own period, and only 15% of the Hf and Zr that could have eight bonds keep them. An undistorted tetragonal phase would lie higher."]}, "run_times": ["one phase's search with PET-MAD, and its r²SCAN+rVV10 relaxations in our DFT code, 10 runs (95 atoms): 337 to 1,878 s each on 8 vCPUs (AMD EPYC).", "tighter r²SCAN+rVV10 relaxations of the phases in our DFT code, 6 runs (95 atoms): 55 to 155 s each on 8 vCPUs (AMD EPYC 9755, Intel Xeon).", "one phase's r²SCAN+rVV10 relaxations in our DFT code as a clamped film, with starts and steps from PET-MAD, 5 runs (95 atoms): 119 to 363 s each on 8 vCPUs (AMD EPYC, AMD EPYC 9755, Intel Xeon).", "r²SCAN+rVV10 single points in our DFT code, with a search for lower electronic states and Bader charges (95 atoms): 1,826 s on 8 vCPUs (AMD EPYC 9755).", "the phases, bands and saddle relaxed again in r²SCAN, in our DFT code, with steps from PET-MAD (95 atoms): 4,447 s on 8 vCPUs (AMD EPYC 9755).", "tighter r²SCAN relaxations of the phases in our DFT code (95 atoms): 357 s on 8 vCPUs (AMD EPYC 9755).", "r²SCAN single points in our DFT code, with a search for lower electronic states (95 atoms): 926 s on 8 vCPUs (AMD EPYC 9755).", "the phases, bands and saddle relaxed again in PBEsol, in our DFT code, with steps from PET-MAD (95 atoms): 3,292 s on 8 vCPUs (AMD EPYC 9755).", "tighter PBEsol relaxations of the phases in our DFT code (95 atoms): 240 s on 8 vCPUs (AMD EPYC 9755).", "PBEsol single points in our DFT code, with a search for lower electronic states (95 atoms): 467 s on 8 vCPUs (AMD EPYC 9755).", "the phases, bands and saddle relaxed again in LDA, in our DFT code, with steps from PET-MAD (95 atoms): 2,022 s on 8 vCPUs (AMD EPYC 9755).", "tighter LDA relaxations of the phases in our DFT code (95 atoms): 150 s on 8 vCPUs (AMD EPYC 9755).", "LDA single points in our DFT code, with a search for lower electronic states (95 atoms): 379 s on 8 vCPUs (AMD EPYC 9755).", "HSE06 single points in our DFT code, with a search for lower electronic states, 3 runs (95 atoms): 29 to 84 s each on one H100."]}